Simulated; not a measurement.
{"formula": "ReTc2N", "space_group": "P-6m2", "property": "electric field gradients and quadrupole couplings", "method": {"name": "r²SCAN", "program": "dft", "known_error": "In our tests on 74 crystals, 83 quadrupole couplings of various elements lay typically 10% from the measured ones, and within 25% four times in five, though small ones can be far off."}, "notes": ["The gradients are for atoms at rest. Vzz is the tensor's principal value of largest size. A coupling is the size of eQVzz/h, for the isotope's tabulated quadrupole moment Q (Stone, IAEA, INDC(NDS)-0833, 2021). The gradients are calculated with harder PAW data than usual, which can change the gradients at elements other than Re by about a tenth.", "Spin–orbit coupling is left out, which can move the gradients at and beside Re. In our tests it moved some heavy elements' by next to nothing, and Bi's in Bi₂Se₃ by over half."], "caution": "Some of these results are doubtful; see the notes after them.", "values": {"sites": {"Re": {"Vzz_1e21_V_per_m2": -7.37, "asymmetry": 0.0, "Vzz_axis": "along c", "isotope": "187Re", "quadrupole_coupling_size_MHz": 346, "highest_NQR_line_MHz": 104}, "Tc": {"Vzz_1e21_V_per_m2": -4.92, "asymmetry": 0.0, "isotope": "99Tc", "quadrupole_coupling_size_MHz": 15.4, "highest_NQR_line_MHz": 2.56}, "N": {"Vzz_1e21_V_per_m2": 0.85, "asymmetry": 0.0, "isotope": "14N", "quadrupole_coupling_size_MHz": 0.419, "highest_NQR_line_MHz": 0.315}}}, "structure": {"cell": {"a": 2.802, "c": 7.061}, "sites": [["Re", "1a", 0, 0, 0], ["Tc", "2h", "1/3", "2/3", 0.3043], ["N", "1b", 0, 0, 0.5]], "relaxed_in": "r²SCAN", "starting_structure": "a calculated one from the Open Quantum Materials Database"}, "ground_state": {"method": "r²SCAN", "program": "dft", "energy_above_hull_meV_per_atom": 0, "magnetic_order": "none"}, "notes_on_the_results": {"notes": ["By Löwdin's projections, Re's d orbitals hold 5.90 electrons, and dxy + dx²−y² − (dxz + dyz)/2 − dz² is +0.03, with z along the axis of Vzz. These counts move charge from anions to cations, so they compare only between sites with like neighbours, and to about 0.03 electron. A positive imbalance makes Vzz more positive, but uneven p orbitals, which aren't counted, often outweigh it.", "At Tc and N, a coarser mesh of k-points may change the gradient by up to a quarter, or by 0.04 × 10²¹ V/m² where it is small."]}, "run_times": {"this_property": ["r²SCAN single point with electric field gradients (4 atoms, 25,600 k-points, 800 eV cutoff): 45 s on 16 vCPUs (Intel Xeon).", "r²SCAN single point with electric field gradients (4 atoms, 10,092 k-points, 800 eV cutoff): 94 s on 4 vCPUs (Intel Xeon).", "r²SCAN single point (4 atoms, 5,760 k-points): 31 s on 4 vCPUs (Intel Xeon).", "Together these used 20 vCPU-minutes."]}}